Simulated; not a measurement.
{"material": "amorphous Ge₃₆As₂₆Se₃₈", "family": "selector and phase-change alloys", "design": {"base": "As", "second": "Ge", "second_percent": 36, "third": "Se", "third_percent": 38, "fourth": null, "fourth_percent": 0}, "nominal_atomic_percent": {"As": 26.0, "Ge": 36.0, "Se": 38.0}, "method": "One cell of this glass, which learned potentials quenched from the melt and DFT then relaxed. One cell's values scatter about the glass's. The melts were cooled under a load, which was chosen to bring six trial glasses near their measured densities. So fast a quench leaves more disorder than a real glass has, and the composition may really crystallise or unmix. VASP then calculated the cells in r²SCAN+rVV10 at one k-point, without spin. A cell counts as relaxed if no force is over 0.15 eV/Å. A learned potential proposes how the ions follow a strain or a field, and directions in which it slides are pinned. That can leave one cell's modulus a fifth too high. The moduli are Voigt's averages, an upper bound. Neighbours are counted within 0.4 Å of the sum of their covalent radii but not across four-membered rings, and their means are over the atoms. The mean bond length averages each kind of bond's median. The formation energy is from the elements' crystals and molecules, whose runs had their own cutoff and k-meshes, with no correction. The electrons' responses are plain r²SCAN's. The spectrum is of independent electrons on a finer mesh, with the empty bands raised by HSE06's shift. Tauc's line is fitted where α is 100,000 to 400,000 per cm. The index is at 1550 nm, from that spectrum alone. The index leaves out the defects' absorption, below the Tauc gap or under 0.25 eV in r²SCAN. A nearly gapless cell's index can be a fifth from the others'.", "check_against_measurements": {"summary": "Against measurements on chalcogenide films and glasses, this method's mean error, and its root-mean-square error in a change, were: density 3% low and 4% (32 cases, and 1 with no value); Young's modulus 14% low and 20% (32 cases); index 7% high and 11% (18 cases); dielectric constant κ 4% high and 24% (8 cases, and 2 with no value); Tauc gap 22% low and 29% (27 cases). Over amorphous materials of all sorts, they were 1% high and 2% for 50 bond lengths, and 1% high and 13% for 53 coordination numbers. Between like materials the Tauc gap did no better than predicting no change. There were too few cases to judge dielectric constant κ. No formation energy or thermal conductivity was compared.", "properties": {"density": {"bar": "met", "least_change_taken_as_resolved": "10%"}, "Young's modulus": {"bar": "missed, with an error in a change of 20%, against a bar of 13% and 44% for predicting no change", "least_change_taken_as_resolved": "22%"}, "refractive index": {"bar": "missed, with an error in a change of 11%, against a bar of 3.5% and 22% for predicting no change", "least_change_taken_as_resolved": "13%"}, "mean bond length": {"bar": "missed, with an error in a change of 2.7% among films, against a bar of 2% and 22% for predicting no change", "least_change_taken_as_resolved": "4%"}, "mean coordination number": {"bar": "missed, with an error in a change of 13% (15% among films), against a bar of 10% and 69% for predicting no change", "least_change_taken_as_resolved": "17%"}}, "failed": {"Tauc gap, between like materials": "an error in a change of 29%, against a bar of 9% and 24% for predicting no change"}}, "atoms_in_the_cell": {"As": 26, "Ge": 36, "Se": 38}, "density_g_per_cm3": 4.682, "youngs_modulus_gpa": 34.599, "mean_coordination": 2.98, "mean_bond_length_angstrom": 2.449, "formation_energy_ev_per_atom": -0.054, "static_dielectric_constant": 17.114, "refractive_index": 3.474, "tauc_gap_ev": 0.82, "bulk_modulus_gpa": 24.361, "shear_modulus_gpa": 13.694, "electronic_dielectric_constant": 10.624, "hse06_gap_between_levels_at_gamma_ev": 1.044, "failures": [], "structure_from_the_learned_potential": {"cubic_cell_side_angstrom": 13.891, "positions_angstrom": {"As": [[5.413, 13.019, 7.899], [3.46, 0.645, 5.085], [4.392, 2.236, 6.75], [4.395, 1.531, 2.932], [9.04, 8.54, 8.067], [2.26, 2.875, 13.695], [11.58, 8.626, 8.155], [5.012, 9.4, 0.519], [13.879, 5.362, 9.099], [2.321, 5.564, 8.163], [2.79, 3.749, 9.806], [9.825, 2.25, 4.467], [13.29, 3.209, 2.077], [10.037, 2.34, 11.848], [10.617, 3.237, 9.59], [10.531, 5.602, 10.203], [11.75, 6.158, 8.103], [7.533, 4.428, 3.552], [5.563, 13.26, 5.388], [4.174, 10.816, 7.554], [8.162, 0.738, 11.514], [7.093, 9.458, 4.457], [2.576, 12.488, 0.794], [2.575, 5.103, 11.832], [0.379, 1.127, 2.994], [1.894, 4.251, 4.138]], "Ge": [[6.837, 0.666, 3.515], [13.506, 8.194, 12.141], [2.34, 3.695, 6.511], [4.651, 11.514, 1.712], [0.949, 9.35, 6.743], [0.515, 2.923, 9.263], [11.804, 9.21, 10.565], [6.201, 4.174, 13.308], [9.36, 13.559, 9.585], [8.421, 10.645, 11.553], [1.57, 6.696, 4.287], [12.831, 13.27, 1.979], [9.328, 5.735, 4.585], [2.503, 9.959, 10.771], [8.386, 2.93, 8.623], [9.255, 3.298, 0.279], [10.869, 2.602, 2.189], [6.971, 6.18, 1.931], [8.896, 7.983, 5.659], [10.758, 12.714, 4.699], [8.482, 6.365, 9.105], [12.13, 7.738, 3.497], [11.14, 0.37, 7.783], [5.52, 4.702, 10.788], [6.886, 8.72, 2.045], [11.748, 12.577, 12.403], [0.342, 5.928, 11.477], [13.645, 2.669, 13.611], [3.37, 13.107, 12.451], [5.048, 10.821, 5.225], [12.206, 1.126, 12.231], [2.365, 0.971, 1.491], [4.15, 3.974, 3.262], [13.715, 8.956, 1.867], [8.873, 10.943, 3.293], [6.017, 10.378, 12.352]], "Se": [[1.279, 8.68, 9.209], [3.471, 10.495, 3.52], [3.448, 1.593, 12.048], [9.701, 8.655, 11.632], [2.884, 7.937, 5.806], [0.464, 2.283, 6.99], [7.418, 4.83, 7.591], [7.099, 2.194, 0.492], [10.621, 4.094, 5.766], [10.528, 6.132, 2.582], [10.642, 0.295, 1.459], [12.585, 4.533, 12.566], [1.632, 9.234, 12.871], [13.268, 6.494, 5.21], [10.689, 9.28, 4.773], [6.902, 6.719, 10.825], [9.429, 12.299, 13.007], [8.492, 0.897, 7.395], [8.251, 5.599, 13.804], [2.148, 12.31, 10.579], [6.843, 12.545, 2.098], [13.468, 0.953, 10.208], [4.745, 5.304, 1.207], [12.224, 7.923, 0.178], [3.544, 0.585, 8.272], [4.798, 9.261, 10.63], [6.751, 2.386, 10.271], [5.699, 12.746, 12.212], [2.074, 11.571, 6.818], [8.983, 9.422, 1.313], [13.414, 11.93, 0.067], [8.15, 11.492, 9.358], [1.598, 7.17, 2.003], [5.594, 4.949, 4.862], [11.793, 1.082, 5.049], [12.738, 11.681, 3.701], [12.227, 11.55, 10.321], [10.959, 11.974, 6.989]]}}, "structure_relaxed_by_dft": {"cubic_cell_side_angstrom": 13.894, "positions_angstrom": {"As": [[5.465, 13.095, 7.992], [3.762, 0.62, 5.091], [4.417, 2.332, 6.797], [4.387, 1.585, 2.858], [9.018, 8.474, 8.026], [2.275, 2.766, 13.715], [11.534, 8.537, 8.121], [4.951, 9.516, 0.634], [13.79, 5.234, 9.096], [2.162, 5.516, 8.096], [2.814, 3.801, 9.79], [9.853, 2.284, 4.265], [13.254, 3.092, 2.035], [10.135, 2.263, 11.952], [10.648, 3.214, 9.728], [10.426, 5.585, 10.272], [11.624, 6.081, 8.145], [7.403, 4.464, 3.511], [5.994, 13.51, 5.502], [4.343, 10.81, 7.549], [8.245, 0.704, 11.611], [7.3, 9.766, 4.429], [2.605, 12.466, 0.79], [2.669, 5.16, 11.797], [0.358, 1.057, 3.026], [1.753, 4.217, 4.143]], "Ge": [[6.949, 1.169, 2.749], [13.416, 8.12, 12.114], [2.254, 3.602, 6.48], [4.729, 11.685, 1.72], [1.036, 9.365, 6.721], [0.534, 2.815, 9.301], [11.724, 9.13, 10.551], [6.1, 4.449, 13.4], [9.507, 13.486, 9.682], [8.393, 10.569, 11.579], [1.532, 6.665, 4.296], [12.792, 13.181, 2.079], [9.241, 5.74, 4.561], [2.467, 9.908, 10.789], [8.426, 2.822, 8.731], [9.611, 3.908, 0.091], [10.839, 2.561, 1.944], [6.677, 6.334, 2.057], [8.865, 8.038, 5.583], [10.703, 12.618, 4.961], [8.434, 6.247, 9.01], [12.123, 7.64, 3.445], [11.281, 0.439, 7.85], [5.378, 4.587, 10.865], [6.769, 8.819, 2.208], [11.753, 12.46, 12.505], [0.408, 5.902, 11.442], [13.682, 2.573, 13.581], [3.343, 13.068, 12.428], [5.296, 11.132, 5.278], [12.269, 0.987, 12.23], [2.325, 0.914, 1.5], [4.01, 3.978, 3.289], [13.692, 8.914, 1.855], [9.298, 10.85, 3.054], [6.003, 10.338, 12.426]], "Se": [[1.253, 8.662, 9.197], [3.588, 10.888, 3.655], [3.402, 1.55, 11.994], [9.611, 8.533, 11.566], [2.922, 7.953, 5.701], [0.493, 2.092, 7.032], [7.5, 4.636, 7.513], [7.412, 2.598, 0.428], [10.633, 4.094, 5.655], [10.429, 6.153, 2.542], [10.642, 0.184, 1.491], [12.672, 4.493, 12.588], [1.488, 9.242, 12.861], [13.247, 6.551, 5.272], [10.735, 9.273, 4.711], [6.704, 6.642, 10.556], [9.427, 12.173, 13.079], [8.587, 0.769, 7.544], [7.523, 6.381, 13.732], [2.152, 12.256, 10.537], [6.887, 12.69, 2.012], [13.54, 0.792, 10.197], [4.498, 5.357, 1.301], [12.122, 7.937, 0.169], [3.517, 0.599, 8.24], [4.723, 9.114, 10.78], [6.779, 2.321, 10.376], [5.669, 12.698, 12.139], [2.2, 11.539, 6.889], [8.821, 9.22, 1.175], [13.412, 11.824, 0.179], [8.171, 11.463, 9.405], [1.481, 7.041, 1.984], [5.492, 4.879, 4.917], [11.712, 1.029, 5.093], [12.741, 11.639, 3.846], [12.233, 11.452, 10.413], [11.378, 11.998, 7.212]]}}, "run_times": ["melt and quench on a learned NEP in LAMMPS, and an anneal on PET-MAD-S 1.6, 6 runs (100 atoms): 1,165 to 1,392 s each on 4 vCPUs (AMD EPYC).", "r²SCAN+rVV10 relaxation in VASP, 6 runs (100 atoms): 890 to 1,498 s each on 16 vCPUs (AMD EPYC).", "r²SCAN response to a field in VASP, 4 runs (100 atoms): 1,472 to 3,930 s each on 16 vCPUs (AMD EPYC).", "r²SCAN+rVV10 force constants in VASP, 4 runs (100 atoms): 526 to 707 s each on 16 vCPUs (AMD EPYC).", "r²SCAN+rVV10 elastic constants in VASP, 6 runs (100 atoms): 828 to 1,061 s each on 16 vCPUs (AMD EPYC).", "HSE06 levels in VASP, 4 runs (100 atoms): 177 to 245 s each on 16 vCPUs (AMD EPYC).", "r²SCAN optical spectrum in VASP, 4 runs (100 atoms): 575 to 694 s each on 16 vCPUs (AMD EPYC)."]}